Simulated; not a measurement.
{"formula": "YbTe", "space_group": "Fm-3m", "property": "the elastic constants, and the bulk, shear and Young's moduli", "method": {"name": "small strains, starting from the crystal as relaxed in RPBE", "program": "our DFT code", "run_in": "RPBE", "as_run": ["Our DFT code strained the relaxed crystal, in RPBE."], "in_general": "The cell is strained slightly along each independent direction, its atoms are relaxed, and the elastic constants are read from the stresses, in the ground state's own method and magnetic order. The moduli are Hill's means for a dense polycrystal at 0 K. They say how a perfect crystal gives at first, and nothing of when it yields or breaks. Our DFT code, VASP or ABINIT gives the forces and stresses, and our own scripts fit the constants to them. Outside our DFT code they also relax the atoms, and they correct VASP's stress for its cutoff."}, "notes": ["Our DFT code strained the relaxed crystal, in RPBE."], "structure": {"cell": {"a": 6.414}, "sites": [["Yb", "4a", 0, 0, 0], ["Te", "4b", 0.5, 0.5, 0.5]], "relaxed_in": "RPBE", "starting_structure": "a measured one from the Crystallography Open Database"}, "values": {"bulk_modulus_in_GPa": 32, "shear_modulus_in_GPa": 24, "Young's_modulus_in_GPa": 59}, "notes_on_the_results": {"notes": ["Elastic constants in GPa (atoms relaxed under strains of about 2%): C₁₁ = 82.4, C₁₂ = 7.4, C₄₄ = 18.2.", "A polycrystal, by Hill's mean: bulk modulus 32.4 GPa, shear modulus 24.4 GPa, Young's modulus 58.5 GPa, Poisson's ratio 0.20."]}, "run_times": {"this_calculation": ["Our DFT code, RPBE relaxation in a fixed cell for the elastic constants, 2 runs (2 atoms, 18×18×18 k-mesh, 1 step): 9 s each on 16 vCPUs (Intel Xeon)."]}}